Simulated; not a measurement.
{"formula": "ZnGaON", "space_group": "Pca2_1", "property": "point defect", "of": {"defect": "Zn vacancy"}, "method": {"name": "r²SCAN supercell at one k-point, searched from several starting structures in PBEsol, corrected for its size, and set against HSE06's band edges", "program": "VASP 6.6.1, with our DFT code for the band edges and the permittivity, and pydefect 0.10.1 for the correction", "known_error": "This sort of defect wasn't checked systematically, but donors' levels deeper than 0.1 eV were 0.4 eV from measured ones on average, and anion vacancies' 0.6 eV, and localised holes were up to 0.8 eV too deep; formation energies were 0.5 eV off for Schottky and Frenkel pairs, nearly all in halides, and a like calculation of neutral oxygen vacancies was 0.8 eV off."}, "notes": ["Charges from +4 to −2 were calculated, in a supercell of 64 atoms whose images lie 10.0 Å apart. There, at one mean-value k-point, away from Γ, VASP relaxed 39 defect structures with PBEsol, and then, with r²SCAN, the best at each charge that the defect held. A relaxation stops, often at its first step in the second functional, once it is predicted to gain under 4 meV more in the first or 8 meV in the second, and that gain is counted. One that runs out of steps may have up to 50 meV left. The size correction (after Kumagai and Oba) uses a static permittivity of 9.0 to 10.6 by axis.", "At a charge of 0 or above, the vacancy's holes can bond the anions around it in many ways. So further starting structures brought those anions together, or moved one towards the empty site. The most promising new structures, if any, were also relaxed in r²SCAN, and count where it finds them clearly lower. A still lower one isn't ruled out.", "The remaining notes are on the crystal's structure and ground state.", "The gap of an oxide of Zn, Cd, In or tetravalent Sn in r²SCAN is often half the real one."], "caution": "Some of these results are doubtful; see the notes after them.", "values": {"host_band_gap_eV": 2.68, "stable_charges": null, "transition_levels": [{"charges": "0/-1", "above_valence_band_eV": null, "below_conduction_band_eV": null}, {"charges": "-1/-2", "above_valence_band_eV": 1.93, "below_conduction_band_eV": 0.75, "kind": "hole localised at the defect"}], "formation_energy_with_fermi_level_at_valence_band_top_eV": {"+4": 5.16, "+2": 5.2, "+1": 5.28, "0": null, "-1": 5.74, "-2": 7.67}, "formation_energy_with_fermi_level_in_mid_gap_eV": 4.4, "growth_for_these_energies": {"chemical_potentials_from_elements_at_0_K_eV": {"Zn": 0.0}, "in_equilibrium_with": ["elemental Zn", "solid GaN from the Materials Project", "solid ZnO from the Materials Project", "solid ZnGa₂O₄ from the Materials Project"]}, "unpaired_electrons": {"-1": 1, "-2": 0}, "capture_of_a_carrier": {"charge_before": -1, "captures": "electron", "zero_phonon_line_eV": 0.75, "relaxation_energy_eV": 0.65, "mean_phonon_energy_meV": 56, "huang_rhys_factor": 11.5, "classical_barrier_to_nonradiative_capture_eV": 0.0, "emission_peak_if_radiative_eV": null, "emission_width_at_300_K_eV": null}}, "structure": {"cell": {"a": 5.561, "b": 6.41, "c": 5.206}, "sites": [["Zn", "4a", 0.0792, 0.1336, 0], ["Ga", "4a", 0.0876, 0.6168, 0.0008], ["O", "4a", 0.0735, 0.1325, 0.3904], ["N", "4a", 0.0905, 0.6184, 0.3694]], "relaxed_in": "r²SCAN", "starting_structure": "a calculated one from the Open Quantum Materials Database"}, "ground_state": {"method": "r²SCAN", "program": "our DFT code", "energy_above_hull_meV_per_atom": 10, "magnetic_order": "none"}, "notes_on_the_results": {"notes": ["Aligned by the mean electrostatic potential, HSE06's valence-band top lies 0.64 eV below r²SCAN's, and its conduction-band bottom 0.32 eV above r²SCAN's, whose gap is 1.72 eV with the supercell's settings. Unless it is said below, a deep level stays put while those edges move, so its depth changes by that edge's shift.", "The level (0/−1) isn't given: a further hole may well be held like the one before it, but this method can't show how deeply. At the level (−1/−2) the hole is localised on a single N (one with 3 Ga neighbours). Its energy is taken from the orbital that it empties, in the distorted cell with that orbital filled, since r²SCAN would spread it out, and moves with the valence-band top from r²SCAN to HSE06.", "At a charge of −2, its nearest N (at first 1.97 Å away) moves about 0.1 Å outwards, and its 3 nearest O (at first 1.99 to 2.03 Å away) move about 0.2 Å outwards. At a charge of +1, with one unpaired electron and 89% of the atoms' spin on one N and one O, one O atom nearby moves 1.2 Å, and then has 1 N at 1.38 Å. At a charge of +2, one O atom nearby moves 1.3 Å, and then has 1 N at 1.28 Å. At a charge of +4, one N atom nearby moves 2.1 Å, into the empty site, and then has 2 O at 1.30 Å. At a charge of −1 the defect has the localised hole. 67% of its orbital is on one N. The N's 3 bonds to Ga, of 1.86 Å, lengthen by 0.06 Å.", "By these energies the crystal can't form from N₂ and O₂ at 1000 K and 1 bar (−1.03 eV for N and −1.10 eV for O), so the growth that needs the least of those gases is taken, whether or not it is the best.", "At a charge of −1 the defect can capture an electron from the conduction-band bottom, which frees 0.75 eV. The atoms then move, by 1.7 amu^½ Å in mass-weighted distance, and give 0.65 eV to phonons, so the emission peaks at 0.10 eV. Of that relaxation, 0.24 eV is the correction for the cell's size, mostly for the ions' polarisation beyond it. The motion and its forces are only those within the cell. By the forces that set off that motion, the phonons' mean energy is 56 meV, and so the Huang–Rhys factor is 11. That makes the band 0.45 eV wide at half its height in the cold, and 0.50 eV at 300 K. The two states' parabolas cross 0.00 eV up, which is the classical barrier to capture without light. Any error in HSE06's gap passes into these energies. Stiff modes rule the phonons' mean energy, so the Huang–Rhys factor is a lower bound. By these energies so much of what the capture frees goes to phonons that it would hardly give light, so its peak and width are only for information. In our tests in GaN, this method's emission peaks were 0.15 to 0.9 eV too low.", "These further numbers aren't settled. By r²SCAN's own states, at +4, +3, +2, +1, 0, −1 and −2, without the trapped one, (0/−1) lies 0.86 eV inside the valence band, and (+1/−1) lies 0.25 eV above the valence-band top.", "With the Fermi level at the valence-band top, Ga on Zn's site and a distant vacancy of Ga together cost 3.9 eV less, so there this vacancy may turn into such a pair. Whether a charge more positive than 0 is stable isn't known, since that turns on an energy that this method can't give.", "These numbers aren't settled, and are only for information. The charges that came out stable are +4, +2, +1, −1 and −2. With the Fermi level at the valence-band top, the formation energy came out at 5.31 eV at a charge of +3 and 5.59 eV or less at 0. A bound isn't a run's energy, but that of the next charge with a weakly bound carrier added. Counted from the valence-band top, the runs put the level (+4/+2) at 0.02 eV, the level (+2/+1) at 0.08 eV and the level (+1/−1) at 0.23 eV.", "The size correction reaches 2.5 eV, so the energy at a charge of +4 is less sure. Only the nearest neighbours are listed, so longer bonds may be left out. HSE06 often makes so wide a gap too narrow, by a few tenths of an eV or, in the widest, by over 2 eV, so levels may lie further from one edge or both than is given, and one just inside the true gap may be missed. The edges' error also passes into the formation energies of charged states, and of those with a shallow or localised carrier.", "The remaining notes are on the crystal's structure and ground state.", "The crystal lies 10 meV per atom above another structure of this formula, one from our own calculations in space group P3m1."]}, "run_times": {"this_property": ["Our DFT code, r²SCAN single point (16 atoms, 48 k-points): 11 s on 4 vCPUs (AMD EPYC).", "Our DFT code, HSE06 single point (16 atoms, 54 k-points): 50 s on 16 vCPUs (AMD EPYC).", "Our DFT code, r²SCAN single point with band energies (16 atoms, 108 k-points, bands at 4 k-points): 19 s on 4 vCPUs (AMD EPYC).", "Our DFT code, r²SCAN DFPT Γ-point phonons, permittivity and Born charges with their ground state (16 atoms, 96 k-points, further k-points of its own for the field's response): 70 s on 16 vCPUs (AMD EPYC).", "pydefect, finite-size charge corrections, 39 runs: 2 to 4 s each on 4 vCPUs (AMD EPYC), summing to 1.7 min.", "Its runs, timed or not, include those on the perfect crystal, and any on an element, but not those behind its hull of competing phases."]}}